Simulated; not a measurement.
{"formula": "Sr2RhIr3Sb4", "space_group": "P-4m2", "property": "Mössbauer parameters", "of": {"nucleus": "121Sb"}, "method": {"name": "r²SCAN", "program": "dft", "known_error": "In our tests its isomer shifts missed 16 measured ones by 0.5 mm/s on average, and its quadrupole couplings missed 83 measured ones of various elements, three of them Sb's, by 10% in the median."}, "notes": ["The parameters are for atoms at rest. Velocities are for the γ ray of 37.13 keV. The coupling is eQVzz, for the ground level's tabulated quadrupole moment Q of −543 mb (Stone, IAEA, INDC(NDS)-0833, 2021). A site's number counts its element's sites in the structure's order.", "The hyperfine field rests on the calculated magnetic order, leaves out its orbital and dipolar parts, and isn't given as a value. At Sb in Pd₂MnSb it was 15% too large (Phys. Rev. C 13, OSTI 7362589).", "The isomer shift is against InSb, from the density at the nucleus by a straight line that is fitted to the measured shifts of 16 sites. In our tests that line put InSb itself at +0.47 mm/s, and not at zero. How well it ranks similar crystals hasn't been tested.", "Spin–orbit coupling is left out, which can move the gradients at and beside Ir and Sb. In our tests it moved some heavy elements' by next to nothing, and Bi's in Bi₂Se₃ by over half.", "The gradients are those of the magnetic state, whose order, uneven filling of the orbitals or slight distortion can give a site a gradient or an asymmetry that the structure's symmetry forbids.", "The remaining notes are on the crystal's structure and ground state.", "The magnetic orders were compared without spin–orbit coupling, which is strong on Rh, and can change which is lowest."], "caution": "The crystal's structure or ground state is in some doubt; see the notes after the results.", "values": {"sites": {"Sb1": {"isomer_shift_mm_per_s": 1.86, "quadrupole_coupling_mm_per_s": 6.13, "Vzz_1e21_V_per_m2": -14.0, "asymmetry": 0, "Vzz_axis": "along c", "contact_hyperfine_field_T": null}, "Sb2": {"isomer_shift_mm_per_s": 1.9, "quadrupole_coupling_mm_per_s": 6.14, "Vzz_1e21_V_per_m2": -14.0, "asymmetry": 0, "Vzz_axis": "along c", "contact_hyperfine_field_T": null}, "Sb3": {"isomer_shift_mm_per_s": 2.06, "quadrupole_coupling_mm_per_s": 1.99, "Vzz_1e21_V_per_m2": -4.53, "asymmetry": 0.17, "Vzz_axis": "along c (towards a neighbouring Ir)", "contact_hyperfine_field_T": null}}, "mean_isomer_shift_mm_per_s": 1.97}, "structure": {"cell": {"a": 4.585, "c": 10.54}, "sites": [["Sr", "2g", 0, 0.5, 0.2495], ["Rh", "1a", 0, 0, 0], ["Ir", "1b", 0.5, 0.5, 0], ["Ir", "2g", 0, 0.5, 0.6221], ["Sb", "1c", 0.5, 0.5, 0.5], ["Sb", "1d", 0, 0, 0.5], ["Sb", "2g", 0, 0.5, 0.871]], "relaxed_in": "r²SCAN", "starting_structure": "a calculated one from the Alexandria database"}, "ground_state": {"method": "r²SCAN", "program": "dft", "energy_above_hull_meV_per_atom": 2, "magnetic_order": "ferromagnetic", "kind_of_order_is_decided_in_this_method": false}, "notes_on_the_results": {"notes": ["At Sb1 the calculation gives a contact hyperfine field of +0.1 T, counted as positive along the crystal's net spin moment.", "At Sb2 the calculation gives a contact hyperfine field of −1.0 T, counted as positive along the crystal's net spin moment.", "At Sb3 the calculation gives a contact hyperfine field of +4.4 T, counted as positive along the crystal's net spin moment.", "By Löwdin's projections, Sb1's valence shell holds 1.50 s and 3.31 p electrons, of which the p orbital along the axis of Vzz holds 1.23 electrons, and the two across it 1.04 each on average; Sb2's valence shell holds 1.50 s and 3.31 p electrons, of which the p orbital along the axis of Vzz holds 1.23 electrons, and the two across it 1.04 each on average; Sb3's valence shell holds 1.48 s and 3.38 p electrons, of which the p orbital along the axis of Vzz holds 1.13 electrons, and the two across it 1.13 each on average. These counts move charge from anions to cations, so they compare only between sites with like neighbours, and to about 0.03 electron. In our tests an imbalance of under 0.2 electron followed the gradient poorly. In a few test crystals an s electron was worth about −19 mm/s of shift, and a p electron +1.", "The remaining notes are on the crystal's structure and ground state.", "The magnetic order is undecided, since the lowest states are too close to rank with confidence. DFT often gives a metal weak moments that the real one lacks, so this one's may not be real."]}, "run_times": {"this_property": ["r²SCAN single point with electric field gradients, 2 runs (10 atoms, spin-polarised): 52 s (800 k-points) and 97 s (1,800 k-points) on 16 vCPUs (AMD EPYC).", "r²SCAN single point (10 atoms, 512 k-points, spin-polarised): 50 s on 16 vCPUs (AMD EPYC).", "Together these used 53 vCPU-minutes."]}}